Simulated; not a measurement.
{"material": "amorphous Si₀.₆Hf₀.₄O₁.₄₅N₀.₃₆ on GaN", "family": "amorphous insulators on GaN and silicon carbide", "design": {"channel": "GaN", "host": "Si", "guest": "Hf", "share": 0.4, "nitrogen": 0.2}, "what": "one periodic stack of amorphous Si₀.₆Hf₀.₄O₁.₄₅N₀.₃₆ and GaN(0001), with two interfaces", "formula": "Ga120Hf16H18N136O65Si24", "method": "Quenched from the melt with the learned potential PET-MAD, and partly relaxed in r²SCAN with the channel's inner planes held. The barriers use this stack's line-up, HSE06 edges for the channel, and dielectric-dependent PBE0 edges for the vibrating glass. The channel is two mirrored halves, whose backs are capped with hydrogen and face each other across a gap.", "check_against_measurements": {"summary": "Barriers for holes were compared with 18 photoemission values from three groups, mostly of simple oxides on GaN. A change of insulator within one group's values was 0.63 eV off, against 1.03 eV for predicting no change, but among the metal oxides alone it was hardly better than predicting no change. Barriers for electrons failed the same check (1.6 eV off, no better than no change), and oxynitrides, the interface's own dipole and the other properties are unchecked.", "properties": {"barrier for holes": {"bar": "missed, with an error in a change of 0.63 eV, where 0.5 was allowed and predicting no change gives 1.03", "least_change_taken_as_resolved": "0.65 eV"}}, "failed": {"barrier for electrons": "an error in a change of 1.63 eV, against a bar of 0.50 and 1.60 for predicting no change"}}, "known_limit": "Against 12 measured cases on GaN and SiC, ten of this method's conduction edges were within about 0.8 eV, as often high as low. MgO's was about 3 eV too low, and that of an oxide of Al and Ti 1.5 eV too high. So a change in the barrier for electrons between insulators was no better than predicting none.", "caveats": ["By our own rule, a cell is partly crystallised if its cations' strongest Bragg peak is over half a perfect crystal's. Glassy ones have 0.15 to 0.4 of it, and some lie between.", "The hybrid's gaps of these glasses can miss those of real films by about 2 eV either way. Silica's is 9.9 eV against a measured 8.9 (Afanas'ev and Stesmans, 2000), and MgO's barriers on GaN are 2.3 eV for holes and 0.1 for electrons, against a measured 1.2 and 2.8 (Supardan and colleagues, 2019)."], "against_photoemission": "This very pair wasn't compared. In the check's SiO₂ on GaN, the barrier for holes is within 0.1 eV of the median of 2 series of measurements (whose values span 1.2 eV). Nitrogen moves the valence edge, and this design may miss by another amount.", "quench_ps": 13.8, "partly_crystallised": false, "strongest_bragg_peak_of_the_cations": 0.186, "barriers_ev": {"electrons": 2.005, "holes": 1.146}, "r2scan_gap_at_one_k_point_ev": 0.051, "largest_force_left_ev_angstrom": 0.091, "structure_from_learned_potential": {"lattice_angstrom": [[9.567, 5.524, 0.0], [-9.567, 5.524, 0.0], [0.0, 0.0, 46.307]], "sites_fractional": [["Ga", 0.0116, 0.5089, 0.6035], ["Ga", 0.1603, 0.8329, 0.6059], ["Ga", 0.9987, 0.0015, 0.6027], ["Ga", 0.1683, 0.3373, 0.6042], ["Ga", 0.3438, 0.6762, 0.6111], ["Ga", 0.3358, 0.1708, 0.6082], ["Ga", 0.502, 0.5008, 0.6043], ["Ga", 0.6695, 0.8376, 0.6028], ["Ga", 0.4976, 0.0088, 0.6043], ["Ga", 0.6677, 0.3364, 0.6076], ["Ga", 0.8329, 0.667, 0.6036], ["Ga", 0.8363, 0.1738, 0.6028], ["N", 0.1801, 0.6756, 0.5929], ["N", 0.3236, 0.0009, 0.592], ["N", 0.1679, 0.1686, 0.5923], ["N", 0.3357, 0.5081, 0.5931], ["N", 0.5021, 0.8401, 0.5934], ["N", 0.5019, 0.3337, 0.5921], ["N", 0.666, 0.6681, 0.5906], ["N", 0.8331, 0.0048, 0.5907], ["N", 0.6691, 0.173, 0.5913], ["N", 0.8381, 0.5024, 0.5924], ["N", 0.9966, 0.8347, 0.5907], ["N", 0.0056, 0.3401, 0.5905], ["Ga", 0.1701, 0.6687, 0.5502], ["Ga", 0.3311, 0.0004, 0.55], ["Ga", 0.1681, 0.1671, 0.5497], ["Ga", 0.3337, 0.5023, 0.5503], ["Ga", 0.4988, 0.8335, 0.5502], ["Ga", 0.5001, 0.3326, 0.55], ["Ga", 0.6664, 0.6662, 0.5488], ["Ga", 0.8331, 0.0005, 0.5486], ["Ga", 0.6667, 0.1679, 0.5494], ["Ga", 0.8333, 0.4995, 0.5497], ["Ga", 1.0, 0.8332, 0.5489], ["Ga", 0.0013, 0.3345, 0.5487], ["N", 0.0, 0.5, 0.536], ["N", 0.1667, 0.8333, 0.536], ["N", 0.0, 0.0, 0.536], ["N", 0.1667, 0.3333, 0.536], ["N", 0.3333, 0.6667, 0.536], ["N", 0.3333, 0.1667, 0.536], ["N", 0.5, 0.5, 0.536], ["N", 0.6667, 0.8333, 0.536], ["N", 0.5, 0.0, 0.536], ["N", 0.6667, 0.3333, 0.536], ["N", 0.8333, 0.6667, 0.536], ["N", 0.8333, 0.1667, 0.536], ["Ga", 0.0, 0.5, 0.4937], ["Ga", 0.1667, 0.8333, 0.4937], ["Ga", 0.0, 0.0, 0.4937], ["Ga", 0.1667, 0.3333, 0.4937], ["Ga", 0.3333, 0.6667, 0.4937], ["Ga", 0.3333, 0.1667, 0.4937], ["Ga", 0.5, 0.5, 0.4937], ["Ga", 0.6667, 0.8333, 0.4937], ["Ga", 0.5, 0.0, 0.4937], ["Ga", 0.6667, 0.3333, 0.4937], ["Ga", 0.8333, 0.6667, 0.4937], ["Ga", 0.8333, 0.1667, 0.4937], ["N", 0.1667, 0.6667, 0.4799], ["N", 0.3333, 1.0, 0.4799], ["N", 0.1667, 0.1667, 0.4799], ["N", 0.3333, 0.5, 0.4799], ["N", 0.5, 0.8333, 0.4799], ["N", 0.5, 0.3333, 0.4799], ["N", 0.6667, 0.6667, 0.4799], ["N", 0.8333, 1.0, 0.4799], ["N", 0.6667, 0.1667, 0.4799], ["N", 0.8333, 0.5, 0.4799], ["N", 0.0, 0.8333, 0.4799], ["N", 1.0, 0.3333, 0.4799], ["Ga", 0.1667, 0.6667, 0.4376], ["Ga", 0.3333, 1.0, 0.4376], ["Ga", 0.1667, 0.1667, 0.4376], ["Ga", 0.3333, 0.5, 0.4376], ["Ga", 0.5, 0.8333, 0.4376], ["Ga", 0.5, 0.3333, 0.4376], ["Ga", 0.6667, 0.6667, 0.4376], ["Ga", 0.8333, 1.0, 0.4376], ["Ga", 0.6667, 0.1667, 0.4376], ["Ga", 0.8333, 0.5, 0.4376], ["Ga", 0.0, 0.8333, 0.4376], ["Ga", 1.0, 0.3333, 0.4376], ["N", 0.0, 0.5, 0.4238], ["N", 0.1667, 0.8333, 0.4238], ["N", 0.0, 0.0, 0.4238], ["N", 0.1667, 0.3333, 0.4238], ["N", 0.3333, 0.6667, 0.4238], ["N", 0.3333, 0.1667, 0.4238], ["N", 0.5, 0.5, 0.4238], ["N", 0.6667, 0.8333, 0.4238], ["N", 0.5, 0.0, 0.4238], ["N", 0.6667, 0.3333, 0.4238], ["N", 0.8333, 0.6667, 0.4238], ["N", 0.8333, 0.1667, 0.4238], ["Ga", 0.0, 0.5, 0.3816], ["Ga", 0.1667, 0.8333, 0.3816], ["Ga", 0.0, 0.0, 0.3816], ["Ga", 0.1667, 0.3333, 0.3816], ["Ga", 0.3333, 0.6667, 0.3816], ["Ga", 0.3333, 0.1667, 0.3816], ["Ga", 0.5, 0.5, 0.3816], ["Ga", 0.6667, 0.8333, 0.3816], ["Ga", 0.5, 0.0, 0.3816], ["Ga", 0.6667, 0.3333, 0.3816], ["Ga", 0.8333, 0.6667, 0.3816], ["Ga", 0.8333, 0.1667, 0.3816], ["N", 0.1667, 0.6667, 0.3677], ["N", 0.3333, 1.0, 0.3677], ["N", 0.1667, 0.1667, 0.3677], ["N", 0.3333, 0.5, 0.3677], ["N", 0.5, 0.8333, 0.3677], ["N", 0.5, 0.3333, 0.3677], ["N", 0.6667, 0.6667, 0.3677], ["N", 0.8333, 1.0, 0.3677], ["N", 0.6667, 0.1667, 0.3677], ["N", 0.8333, 0.5, 0.3677], ["N", 0.0, 0.8333, 0.3677], ["N", 1.0, 0.3333, 0.3677], ["H", 0.3333, 1.0, 0.3457], ["H", 0.1667, 0.1667, 0.3457], ["H", 0.3333, 0.5, 0.3457], ["H", 0.5, 0.8333, 0.3457], ["H", 0.6667, 0.6667, 0.3457], ["H", 0.6667, 0.1667, 0.3457], ["H", 0.8333, 0.5, 0.3457], ["H", 0.0, 0.8333, 0.3457], ["H", 1.0, 0.3333, 0.3457], ["Ga", 0.0022, 0.499, 0.0005], ["Ga", 0.1674, 0.8323, 0.0005], ["Ga", 0.0019, 0.9991, 0.0021], ["Ga", 0.1651, 0.3295, 0.0019], ["Ga", 0.3343, 0.6572, 0.9959], ["Ga", 0.3399, 0.1614, 0.9988], ["Ga", 0.5005, 0.5, 0.007], ["Ga", 0.668, 0.8367, 0.9978], ["Ga", 0.4976, 0.9956, 0.0065], ["Ga", 0.6719, 0.3381, 0.0019], ["Ga", 0.8373, 0.6675, 0.9982], ["Ga", 0.8353, 0.1643, 0.9985], ["N", 0.1726, 0.6656, 0.0119], ["N", 0.3333, 0.9969, 0.0154], ["N", 0.1737, 0.165, 0.0128], ["N", 0.3315, 0.4952, 0.0146], ["N", 0.4969, 0.8267, 0.0124], ["N", 0.502, 0.3328, 0.0137], ["N", 0.6688, 0.6691, 0.0117], ["N", 0.8337, 0.9981, 0.0141], ["N", 0.6674, 0.1657, 0.0122], ["N", 0.8359, 0.5024, 0.0146], ["N", 0.9989, 0.8317, 0.0143], ["N", 0.9987, 0.3305, 0.014], ["Ga", 0.168, 0.6667, 0.0553], ["Ga", 0.3318, 0.9994, 0.0574], ["Ga", 0.1677, 0.1663, 0.0562], ["Ga", 0.3316, 0.4998, 0.0572], ["Ga", 0.4992, 0.8302, 0.0561], ["Ga", 0.4998, 0.3318, 0.0571], ["Ga", 0.6696, 0.6692, 0.0562], ["Ga", 0.8333, 0.9998, 0.0562], ["Ga", 0.6686, 0.1676, 0.0567], ["Ga", 0.8347, 0.5015, 0.0565], ["Ga", 0.9996, 0.8328, 0.0564], ["Ga", 0.9993, 0.3331, 0.0563], ["N", 0.0, 0.5, 0.0699], ["N", 0.1667, 0.8333, 0.0699], ["N", 0.0, 0.0, 0.0699], ["N", 0.1667, 0.3333, 0.0699], ["N", 0.3333, 0.6667, 0.0699], ["N", 0.3333, 0.1667, 0.0699], ["N", 0.5, 0.5, 0.0699], ["N", 0.6667, 0.8333, 0.0699], ["N", 0.5, 0.0, 0.0699], ["N", 0.6667, 0.3333, 0.0699], ["N", 0.8333, 0.6667, 0.0699], ["N", 0.8333, 0.1667, 0.0699], ["Ga", 0.0, 0.5, 0.1122], ["Ga", 0.1667, 0.8333, 0.1122], ["Ga", 0.0, 0.0, 0.1122], ["Ga", 0.1667, 0.3333, 0.1122], ["Ga", 0.3333, 0.6667, 0.1122], ["Ga", 0.3333, 0.1667, 0.1122], ["Ga", 0.5, 0.5, 0.1122], ["Ga", 0.6667, 0.8333, 0.1122], ["Ga", 0.5, 0.0, 0.1122], ["Ga", 0.6667, 0.3333, 0.1122], ["Ga", 0.8333, 0.6667, 0.1122], ["Ga", 0.8333, 0.1667, 0.1122], ["N", 0.1667, 0.6667, 0.126], ["N", 0.3333, 1.0, 0.126], ["N", 0.1667, 0.1667, 0.126], ["N", 0.3333, 0.5, 0.126], ["N", 0.5, 0.8333, 0.126], ["N", 0.5, 0.3333, 0.126], ["N", 0.6667, 0.6667, 0.126], ["N", 0.8333, 1.0, 0.126], ["N", 0.6667, 0.1667, 0.126], ["N", 0.8333, 0.5, 0.126], ["N", 0.0, 0.8333, 0.126], ["N", 1.0, 0.3333, 0.126], ["Ga", 0.1667, 0.6667, 0.1683], ["Ga", 0.3333, 1.0, 0.1683], ["Ga", 0.1667, 0.1667, 0.1683], ["Ga", 0.3333, 0.5, 0.1683], ["Ga", 0.5, 0.8333, 0.1683], ["Ga", 0.5, 0.3333, 0.1683], ["Ga", 0.6667, 0.6667, 0.1683], ["Ga", 0.8333, 1.0, 0.1683], ["Ga", 0.6667, 0.1667, 0.1683], ["Ga", 0.8333, 0.5, 0.1683], ["Ga", 0.0, 0.8333, 0.1683], ["Ga", 1.0, 0.3333, 0.1683], ["N", 0.0, 0.5, 0.1821], ["N", 0.1667, 0.8333, 0.1821], ["N", 0.0, 0.0, 0.1821], ["N", 0.1667, 0.3333, 0.1821], ["N", 0.3333, 0.6667, 0.1821], ["N", 0.3333, 0.1667, 0.1821], ["N", 0.5, 0.5, 0.1821], ["N", 0.6667, 0.8333, 0.1821], ["N", 0.5, 0.0, 0.1821], ["N", 0.6667, 0.3333, 0.1821], ["N", 0.8333, 0.6667, 0.1821], ["N", 0.8333, 0.1667, 0.1821], ["Ga", 0.0, 0.5, 0.2243], ["Ga", 0.1667, 0.8333, 0.2243], ["Ga", 0.0, 0.0, 0.2243], ["Ga", 0.1667, 0.3333, 0.2243], ["Ga", 0.3333, 0.6667, 0.2243], ["Ga", 0.3333, 0.1667, 0.2243], ["Ga", 0.5, 0.5, 0.2243], ["Ga", 0.6667, 0.8333, 0.2243], ["Ga", 0.5, 0.0, 0.2243], ["Ga", 0.6667, 0.3333, 0.2243], ["Ga", 0.8333, 0.6667, 0.2243], ["Ga", 0.8333, 0.1667, 0.2243], ["N", 0.1667, 0.6667, 0.2382], ["N", 0.3333, 1.0, 0.2382], ["N", 0.1667, 0.1667, 0.2382], ["N", 0.3333, 0.5, 0.2382], ["N", 0.5, 0.8333, 0.2382], ["N", 0.5, 0.3333, 0.2382], ["N", 0.6667, 0.6667, 0.2382], ["N", 0.8333, 1.0, 0.2382], ["N", 0.6667, 0.1667, 0.2382], ["N", 0.8333, 0.5, 0.2382], ["N", 0.0, 0.8333, 0.2382], ["N", 1.0, 0.3333, 0.2382], ["H", 0.3333, 1.0, 0.2602], ["H", 0.1667, 0.1667, 0.2602], ["H", 0.3333, 0.5, 0.2602], ["H", 0.5, 0.8333, 0.2602], ["H", 0.6667, 0.6667, 0.2602], ["H", 0.6667, 0.1667, 0.2602], ["H", 0.8333, 0.5, 0.2602], ["H", 0.0, 0.8333, 0.2602], ["H", 1.0, 0.3333, 0.2602], ["Si", 0.8387, 0.8276, 0.6571], ["N", 0.4083, 0.7236, 0.7171], ["O", 0.4079, 0.1535, 0.9629], ["O", 0.1017, 0.3026, 0.7411], ["Si", 0.7972, 0.0484, 0.7605], ["O", 0.8112, 0.4327, 0.7544], ["O", 0.3635, 0.0556, 0.7917], ["O", 0.0093, 0.0202, 0.9593], ["O", 0.3447, 0.5978, 0.959], ["O", 0.3802, 0.2784, 0.8113], ["O", 0.8533, 0.213, 0.7644], ["Hf", 0.5164, 0.1613, 0.6755], ["N", 0.1186, 0.8918, 0.8245], ["N", 0.9538, 0.5945, 0.8083], ["Si", 0.3688, 0.2679, 0.8964], ["O", 0.6416, 0.7516, 0.7485], ["Hf", 0.7866, 0.7417, 0.7266], ["O", 0.9987, 0.3269, 0.6921], ["Si", 0.3836, 0.7844, 0.685], ["O", 0.1669, 0.8776, 0.9629], ["O", 0.5199, 0.9548, 0.6862], ["O", 0.3287, 0.4777, 0.822], ["O", 0.5521, 0.9188, 0.8333], ["Hf", 0.2451, 0.5047, 0.7247], ["O", 0.5819, 0.7119, 0.809], ["Hf", 0.0234, 0.5966, 0.8924], ["O", 0.4761, 0.0598, 0.6398], ["O", 0.18, 0.3242, 0.6449], ["O", 0.3488, 0.5362, 0.7605], ["O", 0.1075, 0.7913, 0.9077], ["Si", 0.5373, 0.669, 0.6601], ["O", 0.6154, 0.6574, 0.6889], ["Hf", 0.3245, 0.6109, 0.7959], ["O", 0.4836, 0.817, 0.7773], ["Si", 0.9211, 0.037, 0.8935], ["Si", 0.6717, 0.6281, 0.8098], ["O", 0.0859, 0.7812, 0.6428], ["O", 0.0434, 0.5218, 0.6442], ["N", 0.0852, 0.5382, 0.7345], ["Si", 0.3924, 0.8436, 0.8465], ["O", 0.2473, 0.1114, 0.8872], ["N", 0.6581, 0.983, 0.7365], ["O", 0.1197, 0.5122, 0.7942], ["Hf", 0.5541, 0.2013, 0.9364], ["O", 0.8491, 0.4851, 0.9136], ["O", 0.6823, 0.8105, 0.6449], ["Si", 0.2395, 0.5492, 0.8719], ["N", 0.3643, 0.3739, 0.8691], ["O", 0.7691, 0.9808, 0.9088], ["N", 0.7594, 0.9935, 0.7955], ["Si", 0.3349, 0.3621, 0.659], ["O", 0.1316, 0.3052, 0.9607], ["Hf", 0.9956, 0.159, 0.6722], ["O", 0.0667, 0.1907, 0.796], ["O", 0.9788, 0.4931, 0.9611], ["Si", 0.4132, 0.4037, 0.8338], ["O", 0.976, 0.9248, 0.897], ["Si", 0.6698, 0.4445, 0.7556], ["Si", 0.9667, 0.7312, 0.827], ["Hf", 0.017, 0.634, 0.7633], ["O", 0.6761, 0.5569, 0.7793], ["O", 0.2153, 0.7323, 0.683], ["O", 0.658, 0.8599, 0.9589], ["O", 0.0273, 0.1755, 0.9133], ["Si", 0.0911, 0.1757, 0.7617], ["O", 0.9533, 0.9783, 0.6429], ["Si", 0.7099, 0.0008, 0.9404], ["O", 0.5209, 0.2984, 0.7609], ["O", 0.505, 0.3319, 0.6928], ["N", 0.6831, 0.3566, 0.6488], ["N", 0.1751, 0.5577, 0.9043], ["Hf", 0.2573, 0.4551, 0.9292], ["O", 0.3666, 0.6937, 0.8575], ["Hf", 0.9118, 0.1502, 0.8214], ["O", 0.6992, 0.3687, 0.9599], ["Si", 0.2396, 0.8983, 0.8003], ["O", 0.0978, 0.5351, 0.8519], ["O", 0.8753, 0.2106, 0.6417], ["O", 0.3454, 0.2239, 0.6481], ["O", 0.9362, 0.0374, 0.7502], ["O", 0.9222, 0.0793, 0.8599], ["Hf", 0.3036, 0.203, 0.7134], ["O", 0.3337, 0.9196, 0.8663], ["Hf", 0.6697, 0.5005, 0.6766], ["O", 0.8061, 0.6755, 0.6439], ["Hf", 0.919, 0.3441, 0.7319], ["N", 0.4067, 0.7046, 0.6544], ["O", 0.8267, 0.7421, 0.82], ["Si", 0.0103, 0.4879, 0.8204], ["N", 0.245, 0.1758, 0.7571], ["Si", 0.5348, 0.8091, 0.7425], ["O", 0.8037, 0.0309, 0.6877], ["O", 0.3534, 0.0671, 0.702], ["Hf", 0.8579, 0.3553, 0.6652], ["Hf", 0.1518, 0.9229, 0.8718], ["O", 0.9037, 0.3228, 0.8251], ["O", 0.882, 0.8287, 0.6898], ["Si", 0.8507, 0.5083, 0.9486], ["Si", 0.6789, 0.0479, 0.7021], ["O", 0.9749, 0.7034, 0.8615], ["O", 0.1889, 0.8111, 0.7709], ["N", 0.8461, 0.1425, 0.9577], ["N", 0.8592, 0.6631, 0.9568], ["N", 0.7174, 0.2185, 0.6981], ["Si", 0.6028, 0.8689, 0.8048], ["O", 0.3116, 0.3955, 0.693], ["O", 0.5903, 0.0438, 0.9349], ["N", 0.2903, 0.436, 0.8812], ["O", 0.3524, 0.3388, 0.9255], ["N", 0.4923, 0.505, 0.646], ["Si", 0.0004, 0.1599, 0.9481], ["Si", 0.3749, 0.2023, 0.781], ["O", 0.5091, 0.2554, 0.8996], ["O", 0.3043, 0.8019, 0.8157], ["O", 0.933, 0.7399, 0.748], ["O", 0.5828, 0.5039, 0.8322], ["Si", 0.0685, 0.6604, 0.6645], ["Hf", 0.0135, 0.8473, 0.9394], ["O", 0.9166, 0.5636, 0.6823], ["O", 0.1215, 0.1233, 0.6948], ["O", 0.6885, 0.5267, 0.724]]}, "structure_after_r2scan": {"lattice_angstrom": [[9.567, 5.524, 0.0], [-9.567, 5.524, 0.0], [0.0, 0.0, 46.307]], "sites_fractional": [["Ga", 0.0092, 0.5059, 0.6038], ["Ga", 0.1588, 0.8301, 0.6065], ["Ga", 0.9969, 0.9986, 0.6032], ["Ga", 0.1657, 0.3344, 0.6046], ["Ga", 0.3415, 0.6729, 0.6111], ["Ga", 0.3332, 0.168, 0.6082], ["Ga", 0.4997, 0.4978, 0.6048], ["Ga", 0.6676, 0.8349, 0.6033], ["Ga", 0.4956, 0.0055, 0.6047], ["Ga", 0.6659, 0.3335, 0.6083], ["Ga", 0.8309, 0.6642, 0.604], ["Ga", 0.8343, 0.1711, 0.6032], ["N", 0.1778, 0.6729, 0.5931], ["N", 0.3222, 0.9989, 0.5923], ["N", 0.1655, 0.1659, 0.5925], ["N", 0.3336, 0.5048, 0.5933], ["N", 0.5007, 0.8374, 0.5935], ["N", 0.5001, 0.3315, 0.5925], ["N", 0.664, 0.6658, 0.5909], ["N", 0.8315, 0.0022, 0.5911], ["N", 0.667, 0.1703, 0.5918], ["N", 0.8361, 0.4999, 0.5927], ["N", 0.9952, 0.8321, 0.5911], ["N", 0.0035, 0.3374, 0.5907], ["Ga", 0.1697, 0.6684, 0.5502], ["Ga", 0.3309, 0.0001, 0.5501], ["Ga", 0.1676, 0.1667, 0.5498], ["Ga", 0.3334, 0.5018, 0.5503], ["Ga", 0.4988, 0.8333, 0.5502], ["Ga", 0.5001, 0.3324, 0.5501], ["Ga", 0.6661, 0.666, 0.5489], ["Ga", 0.833, 0.0003, 0.5488], ["Ga", 0.6664, 0.1678, 0.5497], ["Ga", 0.833, 0.4991, 0.5499], ["Ga", 0.9999, 0.833, 0.5491], ["Ga", 0.001, 0.3342, 0.5488], ["N", 0.0, 0.5, 0.536], ["N", 0.1667, 0.8333, 0.536], ["N", 0.0, 0.0, 0.536], ["N", 0.1667, 0.3333, 0.536], ["N", 0.3333, 0.6667, 0.536], ["N", 0.3333, 0.1667, 0.536], ["N", 0.5, 0.5, 0.536], ["N", 0.6667, 0.8333, 0.536], ["N", 0.5, 0.0, 0.536], ["N", 0.6667, 0.3333, 0.536], ["N", 0.8333, 0.6667, 0.536], ["N", 0.8333, 0.1667, 0.536], ["Ga", 0.0, 0.5, 0.4937], ["Ga", 0.1667, 0.8333, 0.4937], ["Ga", 0.0, 0.0, 0.4937], ["Ga", 0.1667, 0.3333, 0.4937], ["Ga", 0.3333, 0.6667, 0.4937], ["Ga", 0.3333, 0.1667, 0.4937], ["Ga", 0.5, 0.5, 0.4937], ["Ga", 0.6667, 0.8333, 0.4937], ["Ga", 0.5, 0.0, 0.4937], ["Ga", 0.6667, 0.3333, 0.4937], ["Ga", 0.8333, 0.6667, 0.4937], ["Ga", 0.8333, 0.1667, 0.4937], ["N", 0.1667, 0.6667, 0.4799], ["N", 0.3333, 1.0, 0.4799], ["N", 0.1667, 0.1667, 0.4799], ["N", 0.3333, 0.5, 0.4799], ["N", 0.5, 0.8333, 0.4799], ["N", 0.5, 0.3333, 0.4799], ["N", 0.6667, 0.6667, 0.4799], ["N", 0.8333, 1.0, 0.4799], ["N", 0.6667, 0.1667, 0.4799], ["N", 0.8333, 0.5, 0.4799], ["N", 0.0, 0.8333, 0.4799], ["N", 1.0, 0.3333, 0.4799], ["Ga", 0.1667, 0.6667, 0.4376], ["Ga", 0.3333, 1.0, 0.4376], ["Ga", 0.1667, 0.1667, 0.4376], ["Ga", 0.3333, 0.5, 0.4376], ["Ga", 0.5, 0.8333, 0.4376], ["Ga", 0.5, 0.3333, 0.4376], ["Ga", 0.6667, 0.6667, 0.4376], ["Ga", 0.8333, 1.0, 0.4376], ["Ga", 0.6667, 0.1667, 0.4376], ["Ga", 0.8333, 0.5, 0.4376], ["Ga", 0.0, 0.8333, 0.4376], ["Ga", 1.0, 0.3333, 0.4376], ["N", 0.0, 0.5, 0.4238], ["N", 0.1667, 0.8333, 0.4238], ["N", 0.0, 0.0, 0.4238], ["N", 0.1667, 0.3333, 0.4238], ["N", 0.3333, 0.6667, 0.4238], ["N", 0.3333, 0.1667, 0.4238], ["N", 0.5, 0.5, 0.4238], ["N", 0.6667, 0.8333, 0.4238], ["N", 0.5, 0.0, 0.4238], ["N", 0.6667, 0.3333, 0.4238], ["N", 0.8333, 0.6667, 0.4238], ["N", 0.8333, 0.1667, 0.4238], ["Ga", 0.0, 0.5, 0.3816], ["Ga", 0.1667, 0.8333, 0.3816], ["Ga", 0.0, 0.0, 0.3816], ["Ga", 0.1667, 0.3333, 0.3816], ["Ga", 0.3333, 0.6667, 0.3816], ["Ga", 0.3333, 0.1667, 0.3816], ["Ga", 0.5, 0.5, 0.3816], ["Ga", 0.6667, 0.8333, 0.3816], ["Ga", 0.5, 0.0, 0.3816], ["Ga", 0.6667, 0.3333, 0.3816], ["Ga", 0.8333, 0.6667, 0.3816], ["Ga", 0.8333, 0.1667, 0.3816], ["N", 0.1667, 0.6667, 0.3677], ["N", 0.3333, 1.0, 0.3677], ["N", 0.1667, 0.1667, 0.3677], ["N", 0.3333, 0.5, 0.3677], ["N", 0.5, 0.8333, 0.3677], ["N", 0.5, 0.3333, 0.3677], ["N", 0.6667, 0.6667, 0.3677], ["N", 0.8333, 1.0, 0.3677], ["N", 0.6667, 0.1667, 0.3677], ["N", 0.8333, 0.5, 0.3677], ["N", 0.0, 0.8333, 0.3677], ["N", 1.0, 0.3333, 0.3677], ["H", 0.3333, 1.0, 0.3457], ["H", 0.1667, 0.1667, 0.3457], ["H", 0.3333, 0.5, 0.3457], ["H", 0.5, 0.8333, 0.3457], ["H", 0.6667, 0.6667, 0.3457], ["H", 0.6667, 0.1667, 0.3457], ["H", 0.8333, 0.5, 0.3457], ["H", 0.0, 0.8333, 0.3457], ["H", 1.0, 0.3333, 0.3457], ["Ga", 0.0011, 0.499, 0.0009], ["Ga", 0.1667, 0.8331, 0.0006], ["Ga", 0.0013, 0.9994, 0.0021], ["Ga", 0.1677, 0.3325, 0.0015], ["Ga", 0.3334, 0.6565, 0.9965], ["Ga", 0.3423, 0.1647, 0.9996], ["Ga", 0.4987, 0.4973, 0.9953], ["Ga", 0.6671, 0.834, 0.9986], ["Ga", 0.4965, 0.9968, 0.0051], ["Ga", 0.6683, 0.3374, 0.0026], ["Ga", 0.8333, 0.6665, 0.9989], ["Ga", 0.8349, 0.1642, 0.9985], ["N", 0.1708, 0.6664, 0.0123], ["N", 0.3322, 0.9964, 0.0156], ["N", 0.1727, 0.1655, 0.0128], ["N", 0.332, 0.496, 0.0143], ["N", 0.4964, 0.8284, 0.0126], ["N", 0.5016, 0.3323, 0.0145], ["N", 0.6676, 0.6686, 0.0124], ["N", 0.8342, 0.9993, 0.0143], ["N", 0.6676, 0.1653, 0.0125], ["N", 0.8352, 0.5017, 0.015], ["N", 0.9986, 0.8323, 0.0144], ["N", 0.9985, 0.3302, 0.0139], ["Ga", 0.1683, 0.6667, 0.0552], ["Ga", 0.3321, 0.9999, 0.0572], ["Ga", 0.1681, 0.1669, 0.0559], ["Ga", 0.3342, 0.4999, 0.0558], ["Ga", 0.499, 0.8304, 0.0558], ["Ga", 0.4998, 0.3345, 0.0561], ["Ga", 0.6664, 0.6662, 0.0548], ["Ga", 0.8328, 0.9993, 0.056], ["Ga", 0.6681, 0.1676, 0.0563], ["Ga", 0.834, 0.5014, 0.0566], ["Ga", 0.9988, 0.8324, 0.0562], ["Ga", 0.9998, 0.333, 0.056], ["N", 0.0, 0.5, 0.0699], ["N", 0.1667, 0.8333, 0.0699], ["N", 0.0, 0.0, 0.0699], ["N", 0.1667, 0.3333, 0.0699], ["N", 0.3333, 0.6667, 0.0699], ["N", 0.3333, 0.1667, 0.0699], ["N", 0.5, 0.5, 0.0699], ["N", 0.6667, 0.8333, 0.0699], ["N", 0.5, 0.0, 0.0699], ["N", 0.6667, 0.3333, 0.0699], ["N", 0.8333, 0.6667, 0.0699], ["N", 0.8333, 0.1667, 0.0699], ["Ga", 0.0, 0.5, 0.1122], ["Ga", 0.1667, 0.8333, 0.1122], ["Ga", 0.0, 0.0, 0.1122], ["Ga", 0.1667, 0.3333, 0.1122], ["Ga", 0.3333, 0.6667, 0.1122], ["Ga", 0.3333, 0.1667, 0.1122], ["Ga", 0.5, 0.5, 0.1122], ["Ga", 0.6667, 0.8333, 0.1122], ["Ga", 0.5, 0.0, 0.1122], ["Ga", 0.6667, 0.3333, 0.1122], ["Ga", 0.8333, 0.6667, 0.1122], ["Ga", 0.8333, 0.1667, 0.1122], ["N", 0.1667, 0.6667, 0.126], ["N", 0.3333, 1.0, 0.126], ["N", 0.1667, 0.1667, 0.126], ["N", 0.3333, 0.5, 0.126], ["N", 0.5, 0.8333, 0.126], ["N", 0.5, 0.3333, 0.126], ["N", 0.6667, 0.6667, 0.126], ["N", 0.8333, 1.0, 0.126], ["N", 0.6667, 0.1667, 0.126], ["N", 0.8333, 0.5, 0.126], ["N", 0.0, 0.8333, 0.126], ["N", 1.0, 0.3333, 0.126], ["Ga", 0.1667, 0.6667, 0.1683], ["Ga", 0.3333, 1.0, 0.1683], ["Ga", 0.1667, 0.1667, 0.1683], ["Ga", 0.3333, 0.5, 0.1683], ["Ga", 0.5, 0.8333, 0.1683], ["Ga", 0.5, 0.3333, 0.1683], ["Ga", 0.6667, 0.6667, 0.1683], ["Ga", 0.8333, 1.0, 0.1683], ["Ga", 0.6667, 0.1667, 0.1683], ["Ga", 0.8333, 0.5, 0.1683], ["Ga", 0.0, 0.8333, 0.1683], ["Ga", 1.0, 0.3333, 0.1683], ["N", 0.0, 0.5, 0.1821], ["N", 0.1667, 0.8333, 0.1821], ["N", 0.0, 0.0, 0.1821], ["N", 0.1667, 0.3333, 0.1821], ["N", 0.3333, 0.6667, 0.1821], ["N", 0.3333, 0.1667, 0.1821], ["N", 0.5, 0.5, 0.1821], ["N", 0.6667, 0.8333, 0.1821], ["N", 0.5, 0.0, 0.1821], ["N", 0.6667, 0.3333, 0.1821], ["N", 0.8333, 0.6667, 0.1821], ["N", 0.8333, 0.1667, 0.1821], ["Ga", 0.0, 0.5, 0.2243], ["Ga", 0.1667, 0.8333, 0.2243], ["Ga", 0.0, 0.0, 0.2243], ["Ga", 0.1667, 0.3333, 0.2243], ["Ga", 0.3333, 0.6667, 0.2243], ["Ga", 0.3333, 0.1667, 0.2243], ["Ga", 0.5, 0.5, 0.2243], ["Ga", 0.6667, 0.8333, 0.2243], ["Ga", 0.5, 0.0, 0.2243], ["Ga", 0.6667, 0.3333, 0.2243], ["Ga", 0.8333, 0.6667, 0.2243], ["Ga", 0.8333, 0.1667, 0.2243], ["N", 0.1667, 0.6667, 0.2382], ["N", 0.3333, 1.0, 0.2382], ["N", 0.1667, 0.1667, 0.2382], ["N", 0.3333, 0.5, 0.2382], ["N", 0.5, 0.8333, 0.2382], ["N", 0.5, 0.3333, 0.2382], ["N", 0.6667, 0.6667, 0.2382], ["N", 0.8333, 1.0, 0.2382], ["N", 0.6667, 0.1667, 0.2382], ["N", 0.8333, 0.5, 0.2382], ["N", 0.0, 0.8333, 0.2382], ["N", 1.0, 0.3333, 0.2382], ["H", 0.3333, 1.0, 0.2602], ["H", 0.1667, 0.1667, 0.2602], ["H", 0.3333, 0.5, 0.2602], ["H", 0.5, 0.8333, 0.2602], ["H", 0.6667, 0.6667, 0.2602], ["H", 0.6667, 0.1667, 0.2602], ["H", 0.8333, 0.5, 0.2602], ["H", 0.0, 0.8333, 0.2602], ["H", 1.0, 0.3333, 0.2602], ["Si", 0.8352, 0.8201, 0.6577], ["N", 0.3955, 0.7099, 0.7179], ["O", 0.4135, 0.1506, 0.9643], ["O", 0.087, 0.2874, 0.7419], ["Si", 0.7852, 0.0313, 0.7614], ["O", 0.7954, 0.4155, 0.7553], ["O", 0.3518, 0.0404, 0.7913], ["O", 0.0066, 0.0177, 0.9595], ["O", 0.3329, 0.5986, 0.9592], ["O", 0.3778, 0.2621, 0.8118], ["O", 0.8398, 0.1956, 0.7658], ["Hf", 0.5092, 0.1508, 0.676], ["N", 0.1046, 0.8776, 0.8247], ["N", 0.9382, 0.578, 0.8093], ["Si", 0.3564, 0.2519, 0.8972], ["O", 0.626, 0.7321, 0.7496], ["Hf", 0.7776, 0.7351, 0.7275], ["O", 0.9933, 0.319, 0.693], ["Si", 0.3757, 0.7737, 0.6858], ["O", 0.1634, 0.8776, 0.9631], ["O", 0.5114, 0.9441, 0.6877], ["O", 0.3137, 0.4526, 0.8211], ["O", 0.5366, 0.9, 0.8335], ["Hf", 0.2284, 0.4907, 0.7247], ["O", 0.5652, 0.6934, 0.8096], ["Hf", 0.0152, 0.5851, 0.8931], ["O", 0.4713, 0.0461, 0.6409], ["O", 0.1746, 0.3178, 0.6453], ["O", 0.3297, 0.52, 0.7606], ["O", 0.0965, 0.7795, 0.9082], ["Si", 0.5325, 0.6631, 0.6607], ["O", 0.6087, 0.651, 0.6897], ["Hf", 0.3137, 0.5932, 0.797], ["O", 0.4707, 0.8019, 0.7776], ["Si", 0.9111, 0.0275, 0.8935], ["Si", 0.6563, 0.6102, 0.8111], ["O", 0.0859, 0.7771, 0.6435], ["O", 0.0371, 0.5147, 0.6444], ["N", 0.0688, 0.5209, 0.7361], ["Si", 0.3747, 0.8239, 0.8454], ["O", 0.2384, 0.0897, 0.8905], ["N", 0.6484, 0.9666, 0.7369], ["O", 0.1089, 0.4992, 0.7958], ["Hf", 0.5543, 0.2002, 0.9368], ["O", 0.8423, 0.4756, 0.9146], ["O", 0.6786, 0.8039, 0.6456], ["Si", 0.2259, 0.5303, 0.8717], ["N", 0.3444, 0.348, 0.8692], ["O", 0.7604, 0.9747, 0.909], ["N", 0.7465, 0.9744, 0.7961], ["Si", 0.3289, 0.3547, 0.6593], ["O", 0.1272, 0.3035, 0.9604], ["Hf", 0.99, 0.1512, 0.6728], ["O", 0.054, 0.1738, 0.7966], ["O", 0.9758, 0.4911, 0.9618], ["Si", 0.4001, 0.3839, 0.8346], ["O", 0.9639, 0.9141, 0.8968], ["Si", 0.6564, 0.4314, 0.7558], ["Si", 0.9533, 0.717, 0.8277], ["Hf", 0.0009, 0.6179, 0.7647], ["O", 0.6577, 0.5351, 0.781], ["O", 0.2064, 0.7184, 0.6841], ["O", 0.657, 0.8579, 0.9598], ["O", 0.019, 0.1659, 0.9129], ["Si", 0.0788, 0.1608, 0.7622], ["O", 0.9495, 0.9718, 0.6436], ["Si", 0.7062, 0.997, 0.941], ["O", 0.5065, 0.2839, 0.7598], ["O", 0.4993, 0.3223, 0.6936], ["N", 0.6768, 0.3482, 0.6499], ["N", 0.1704, 0.5511, 0.9043], ["Hf", 0.2591, 0.4543, 0.9295], ["O", 0.345, 0.669, 0.8537], ["Hf", 0.8983, 0.1355, 0.8213], ["O", 0.698, 0.3656, 0.961], ["Si", 0.2239, 0.8852, 0.7999], ["O", 0.0777, 0.5129, 0.8531], ["O", 0.8708, 0.2065, 0.6423], ["O", 0.3407, 0.2176, 0.6483], ["O", 0.9244, 0.0208, 0.7509], ["O", 0.9109, 0.0696, 0.8599], ["Hf", 0.2969, 0.1936, 0.714], ["O", 0.3175, 0.8959, 0.8666], ["Hf", 0.6603, 0.4914, 0.6775], ["O", 0.8032, 0.6692, 0.6442], ["Hf", 0.9048, 0.327, 0.7331], ["N", 0.4016, 0.6978, 0.655], ["O", 0.8111, 0.7255, 0.8213], ["Si", 0.995, 0.4712, 0.8212], ["N", 0.2331, 0.1627, 0.7576], ["Si", 0.5225, 0.7933, 0.7431], ["O", 0.7983, 0.0227, 0.6885], ["O", 0.3456, 0.0577, 0.7023], ["Hf", 0.8529, 0.3484, 0.6662], ["Hf", 0.1397, 0.9081, 0.8722], ["O", 0.8871, 0.3058, 0.825], ["O", 0.8758, 0.8191, 0.6905], ["Si", 0.8472, 0.5051, 0.9493], ["Si", 0.671, 0.0362, 0.7029], ["O", 0.9642, 0.6902, 0.8621], ["O", 0.1685, 0.7984, 0.7705], ["N", 0.8438, 0.1394, 0.9578], ["N", 0.8592, 0.6614, 0.9576], ["N", 0.7103, 0.2077, 0.6991], ["Si", 0.5887, 0.8515, 0.805], ["O", 0.3048, 0.3838, 0.6935], ["O", 0.5858, 0.0397, 0.9366], ["N", 0.2797, 0.4221, 0.8817], ["O", 0.3393, 0.3241, 0.926], ["N", 0.4874, 0.4983, 0.6468], ["Si", 0.9976, 0.157, 0.9478], ["Si", 0.3643, 0.1878, 0.781], ["O", 0.5014, 0.2469, 0.9001], ["O", 0.2892, 0.7891, 0.8147], ["O", 0.9112, 0.721, 0.7506], ["O", 0.5697, 0.4905, 0.8344], ["Si", 0.062, 0.6526, 0.6649], ["Hf", 0.0101, 0.8434, 0.9395], ["O", 0.9115, 0.5562, 0.6829], ["O", 0.1131, 0.1148, 0.696], ["O", 0.6784, 0.5181, 0.7247]]}, "definitions": "The barrier for holes is the channel's valence edge less the insulator's, and that for electrons is the insulator's conduction edge less the channel's. By our own rule, the glass's valence edge passes over one filled level for every 20 anions, which in oxides usually puts it 0.2 to 0.7 eV under the highest, and with nitrogen can put it further. Its conduction edge passes over up to as many empty levels that are spread over fewer than ten atoms.", "run_times": ["r²SCAN and HSE06 on the channel's crystal (4 atoms): 11 s on 16 vCPUs (Intel Xeon).", "melt, quench and vibrations of the glass with PET-MAD, 6 runs (113 atoms): 1,573 to 2,464 s each on 4 vCPUs (AMD EPYC, Intel Xeon).", "r²SCAN relaxation of the glass in the DFT code, 6 runs (113 atoms): 252 to 396 s each on 16 vCPUs (AMD EPYC).", "levels of the glass in the DFT code, once with HSE06 and twice with dielectric-dependent PBE0, 6 runs (113 atoms): 564 to 727 s each on 16 vCPUs (AMD EPYC, Intel Xeon).", "melt and quench of the insulator on the channel with PET-MAD, 10 runs (289 atoms): 620 to 1,483 s each on 16 vCPUs (AMD EPYC, Intel Xeon).", "r²SCAN relaxation of the stack in the DFT code, 10 runs (379 atoms): 554 to 1,099 s each on 16 vCPUs (AMD EPYC, Intel Xeon)."]}